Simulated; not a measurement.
{"formula": "C6H4CdN6O8Pb2", "space_group": "C2/c", "property": "orbital make-up of the electronic states", "method": {"name": "r²SCAN+rVV10, with Löwdin's projections of the states", "program": "our DFT code", "known_error": "In our tests on 61 crystals, our DFT code and VASP agreed within 0.05 eV on a centre and 1 point on a share nine times in ten, but another choice of orbitals often changes a share by 10 to 60% of itself, and typically moves a centre by 0.1 eV, or by 0.3 for an early metal's d and 0.7 for a metal's p."}, "notes": ["Our DFT code projects the states on free atoms' orbitals, made orthogonal by Löwdin's method, and our own script averages over energy, so counts and shares are approximate.", "A shell's centre is the mean energy of the middle 80% of its filled states, over all its element's atoms, and its marks are the means around their 10% and 90% points. Its count includes its share of the bonds, so a formally empty shell has one too.", "In our tests against measurement (in arXiv:1505.05245 and arXiv:2007.11150), r²SCAN put the d states of Zn and Cd 1.6 to 3.2 eV too high.", "Energies are from the valence-band top, and states are counted down to −12 eV, or −17 for Pb 6s and Cd 4d. A shell may have gaps between its marks, so its centre is a mean and needn't be a level. Weight in a distant band can pull a mark far out, and the centre too.", "The shares of the highest filled and the lowest empty state are means over any states that are degenerate with them. Those within 0.3 eV can differ, since a flatter band nearby can outweigh that state.", "The rest of the states lies in shells that aren't named, such as most elements' outer s, or in no orbital, as between the atoms. Most metals' empty p shells aren't projected on, so their neighbours' counts and shares take in part of that weight.", "These states are calculated without spin–orbit coupling, which would split Pb 6p.", "The remaining notes are on the crystal's structure and ground state.", "The gap in r²SCAN+rVV10 is typically 20 to 30% too narrow, by our tests.", "With spin–orbit coupling a gap in r²SCAN+rVV10 is usually too narrow, so it needn't be nearer the real one than the gap without."], "caution": "Some of these results are doubtful; see the notes after them.", "structure": {"cell": {"a": 15.945, "b": 6.865, "c": 11.97, "beta": 118.97}, "sites": [["Pb", "8f", 0.056, 0.2108, 0.1096], ["Cd", "4e", 0, 0.7608, 0.25], ["C", "8f", 0.1517, 0.4829, 0.9538], ["C", "8f", 0.1781, 0.0166, 0.459], ["C", "8f", 0.228, 0.3699, 0.8421], ["O", "8f", 0.0413, 0.1363, 0.6056], ["O", "8f", 0.08, 0.4993, 0.9696], ["O", "8f", 0.1002, 0.0723, 0.367], ["O", "8f", 0.2247, 0.285, 0.7469], ["N", "8f", 0.1456, 0.3987, 0.8486], ["N", "8f", 0.1845, 0.0751, 0.0616], ["N", "8f", 0.2389, 0.4524, 0.5466], ["H", "8f", 0.1052, 0.1943, 0.6386], ["H", "8f", 0.242, 0.3925, 0.6274]], "relaxed_in": "r²SCAN+rVV10", "starting_structure": "a measured one from the Crystallography Open Database"}, "values": {"filled_shells": {"Pb 6s": {"electrons_per_atom": 1.9, "centre_eV": -5.04, "lower_mark_eV": -7.7, "upper_mark_eV": -0.5}, "Pb 6p": {"electrons_per_atom": 1.0, "centre_eV": -3.07, "lower_mark_eV": -6.7, "upper_mark_eV": -0.7}, "Cd 4d": {"electrons_per_atom": 10.0, "centre_eV": -6.47, "lower_mark_eV": -7.0, "upper_mark_eV": -4.8}, "C 2p": {"electrons_per_atom": 1.8, "centre_eV": -6.87, "lower_mark_eV": -10.7, "upper_mark_eV": -3.9}, "O 2p": {"electrons_per_atom": 4.8, "centre_eV": -3.18, "lower_mark_eV": -6.9, "upper_mark_eV": -0.8}, "N 2p": {"electrons_per_atom": 3.9, "centre_eV": -4.84, "lower_mark_eV": -10.8, "upper_mark_eV": -0.9}, "H 1s": {"electrons_per_atom": 0.4, "centre_eV": -7.24, "lower_mark_eV": -9.8, "upper_mark_eV": -4.0}}, "shares_within_0.3_eV_of_the_valence_band_top_percent": {"O 2p": 53, "Pb 6s": 20, "N 2p": 17, "Pb 6p": 6, "C 2p": 1, "the rest": 2}, "shares_within_0.3_eV_of_the_conduction_band_bottom_percent": {"C 2p": 43, "Pb 6p": 16, "O 2p": 15, "N 2p": 14, "the rest": 12}, "shares_of_the_highest_filled_state_percent": {"O 2p": 53, "Pb 6s": 23, "N 2p": 16, "Pb 6p": 5, "C 2p": 1, "the rest": 2}, "shares_of_the_lowest_empty_state_percent": {"C 2p": 39, "Pb 6p": 18, "N 2p": 14, "O 2p": 11, "the rest": 19}}, "ground_state": {"method": "r²SCAN+rVV10", "program": "our DFT code", "energy_above_hull_meV_per_atom": 0, "magnetic_order": "none"}, "notes_on_the_results": {"notes": ["What a shell has below the lowest energy that is counted, as in the 2s bands of N, O and F, is left out, so its count can be short. That limit may run through a band here, so the marks and centres of C 2p and N 2p may depend on it.", "The remaining notes are on the crystal's structure and ground state.", "The ground state's band edges weren't searched for again with spin–orbit coupling, so its gap with that may be too wide."]}, "run_times": {"this_property": ["Our DFT code, r²SCAN+rVV10 single point with density of states (54 atoms, 5×5×5 k-mesh, 10×10×10 k-mesh for the density of states): 16 min on 16 vCPUs (AMD EPYC)."]}}